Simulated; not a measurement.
{"formula": "WRh3", "space_group": "P6_3/mmc", "property": "vacancy", "of": {"defect": "W vacancy", "charge": 0}, "method": {"name": "r²SCAN supercell, relaxed in a fixed cell", "program": "dft", "known_error": "In 25 pure metals the vacancy's energy was 0.3 eV from the measured one on average and up to 1.1 eV off; no alloy or metallic compound was checked, and of magnetic compounds only two oxides, whose O vacancies were 0.3 and 0.9 eV too high."}, "notes": ["It is in a supercell of 48 atoms that repeats every 9.5 Å.", "In the compound the chemical potential of W is at most its element's, and wherever it is lower, the vacancy costs less by as much.", "The values leave out spin–orbit coupling."], "caution": "The crystal's structure or ground state is in some doubt; see the notes after the results.", "structure": {"cell": {"a": 5.467, "c": 4.34}, "sites": [["W", "2c", "1/3", "2/3", 0.25], ["Rh", "6h", 0.833, 0.666, 0.25]], "relaxed_in": "r²SCAN", "starting_structure": "a measured one from the Crystallography Open Database"}, "values": {"formation_energy_with_its_atom_put_in_its_element_eV": 2.44, "the_same_with_no_atom_moved_eV": 2.57, "element_as": "bcc W (space group Im-3m)", "change_of_net_moment_muB": 0.0}, "ground_state": {"method": "r²SCAN", "program": "dft", "energy_above_hull_meV_per_atom": 0, "magnetic_order": "none"}, "notes_on_the_results": {"notes": ["Relaxing moves the nearest atoms: 12 Rh by 0.01 Å outwards on average.", "A learned potential (PET-OMat) gave DFT its first guess, and found no other low minimum by pushing the atoms around this vacancy.", "The remaining notes are on the crystal's structure and ground state.", "Learned potentials relaxed some other structures of this formula and put them higher, and DFT didn't calculate them, so one may still be lower."]}, "run_times": {"this_property": ["The learned potential PET-OMat, relaxations of a supercell with a vacancy (47 atoms, 1 defect position): 18 s on 16 vCPUs (AMD EPYC).", "r²SCAN relaxation in a fixed cell, 2 runs (25 k-points, 4 steps): 69 s (48 atoms) and 3.0 min (47 atoms) on 16 vCPUs (AMD EPYC).", "r²SCAN single point, 3 runs (47 atoms): from 79 s (25 k-points, spin-polarised) to 4.3 min (6×6×6 k-mesh) on 16 vCPUs, summing to 7.2 min.", "r²SCAN single point, 3 runs: from 3 s (8 atoms, 150 k-points) to 60 s (47 atoms, 25 k-points) on 4 vCPUs (AMD EPYC), summing to 80 s.", "Together these used 3.2 vCPU-hours.", "Its runs, timed or not, include those on the perfect crystal, but not any shared ones behind its element's energy."]}}